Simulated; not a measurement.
{"formula": "MgPd6Au8", "space_group": "R-3", "property": "Bader charges", "method": {"name": "r²SCAN, with Bader's analysis of the density", "program": "our DFT code", "known_error": "In our tests on over 100 crystals, our DFT code's and VASP's mean charges of an element differed by 0.01 e in the median, and by about 0.3 e at most, in perchlorates, where our DFT code's match a calculation with all the electrons."}, "notes": ["Sites are numbered by element in the order of the structure's list, and are given only where an element's atoms differ by 0.05 e or more.", "A Bader charge is not an oxidation state: in a salt it's usually smaller, and in an alloy it also counts how the atoms share the space.", "Our own script averages the atoms' charges, and gives any maximum of the density on a bond between two like atoms of a non-metal or metalloid to those atoms.", "Electrons between the atoms, as in an electride, count as an atom's unless the density has a maximum there.", "The values leave out spin–orbit coupling."], "structure": {"cell": {"a": 7.128, "c": 17.1}, "sites": [["Mg", "3a", 0, 0, 0], ["Pd", "18f", 0.0196, 0.2582, 0.7063], ["Au", "6c", 0, 0, 0.4164], ["Au", "18f", 0.0488, 0.7949, 0.1326]], "relaxed_in": "r²SCAN", "starting_structure": "a calculated one from the Alexandria database"}, "values": {"mean_charges_e": {"Mg": 1.64, "Pd": -0.08, "Au": -0.14}, "charges_of_unlike_sites_e": {"Au1": -0.09, "Au2": -0.16}, "mean_basin_volumes_Å3": {"Mg": 5.1, "Pd": 16.8, "Au": 18.1}}, "ground_state": {"method": "r²SCAN", "program": "our DFT code", "energy_above_hull_meV_per_atom": 92, "magnetic_order": "none"}, "run_times": {"this_property": ["Our DFT code, r²SCAN single point with Bader charges (15 atoms, 7×7×7 k-mesh): 20 s on 16 vCPUs (Intel Xeon)."]}}